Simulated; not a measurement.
{"formula": "Fe2Pt5", "space_group": "C2/c", "property": "orbital make-up of the electronic states", "method": {"name": "r²SCAN, with Löwdin's projections of the states", "program": "our DFT code", "known_error": "In our tests on 61 crystals, our DFT code and VASP agreed within 0.05 eV on a centre and 1 point on a share nine times in ten, but another choice of orbitals often changes a share by 10 to 60% of itself, and typically moves a centre by 0.1 eV, or by 0.3 for an early metal's d and 0.7 for a metal's p."}, "notes": ["Our DFT code projects the states on free atoms' orbitals, made orthogonal by Löwdin's method, and our own script averages over energy, so counts and shares are approximate.", "A shell's centre is the mean energy of the middle 80% of its filled states, over all its element's atoms, and its marks are the means around their 10% and 90% points. Its count includes its share of the bonds, so a formally empty shell has one too.", "Energies are from the Fermi level, and states are counted down to −12 eV. A shell may have gaps between its marks, so its centre is a mean and needn't be a level. Weight in a distant band can pull a mark far out, and the centre too.", "Densities of states are of both spins, and are converged to about 5%, except beside narrow peaks and in dips. Those at the Fermi level are averaged over about 0.1 eV, so beside a steep edge they take in its tail.", "The rest of the states lies in shells that aren't named, such as most elements' outer s, or in no orbital, as between the atoms. Most metals' empty p shells aren't projected on, so their neighbours' counts and shares take in part of that weight.", "These states are calculated without spin–orbit coupling, which would split Pt 5d.", "The remaining notes are on the crystal's structure and ground state.", "r²SCAN puts the magnetic metals Cr, Fe and Co too low in energy beside many of their compounds, so one that has been made can seem unstable, most of all where that element is among its competing phases.", "r²SCAN can give a metal moments that are too large, or that the real one lacks, and can choose the wrong order."], "values": {"filled_shells": {"Fe 3d": {"electrons_per_atom": 6.4, "centre_eV": -3.79, "lower_mark_eV": -5.9, "upper_mark_eV": -1.1}, "Pt 5d": {"electrons_per_atom": 9.0, "centre_eV": -3.53, "lower_mark_eV": -6.1, "upper_mark_eV": -1.0}}, "states_at_the_fermi_level_per_eV_per_atom": 0.68, "mean_states_per_eV_per_atom_in_ranges_from_the_fermi_level": {"−1.5 to 0 eV": 1.03, "−0.3 to 0 eV": 0.73, "0 to 0.3 eV": 0.55, "0 to 1.5 eV": 0.88}, "shares_at_the_fermi_level_percent": {"Pt 5d": 52, "Fe 3d": 32, "the rest": 16}, "states_at_the_fermi_level_per_eV_per_atom_of_its_element": {"Fe 3d": 0.76, "Pt 5d": 0.49}}, "structure": {"cell": {"a": 12.353, "b": 4.706, "c": 7.076, "beta": 93.64}, "sites": [["Fe", "8f", 0.078, 0.1802, 0.105], ["Pt", "4e", 0, 0.7011, 0.25], ["Pt", "8f", 0.1298, 0.3196, 0.4565], ["Pt", "8f", 0.2143, 0.1708, 0.8199]], "relaxed_in": "r²SCAN", "starting_structure": "a calculated one from the Alexandria database"}, "ground_state": {"method": "r²SCAN", "program": "our DFT code", "energy_above_hull_meV_per_atom": 64, "magnetic_order": "ferromagnetic"}, "notes_on_the_results": {"notes": ["Within 1.5 eV of the Fermi level the density of states, per eV and atom and averaged over about 0.1 eV, is highest (1.45) at −1.25 eV. Within 1.5 eV of the Fermi level it is lowest (0.49) at +0.25 eV."]}, "run_times": {"this_property": ["Our DFT code, r²SCAN single point with density of states (14 atoms, 320 k-points, 2,250-point k-mesh for the density of states, spin-polarised): 3.1 min on 16 vCPUs (AMD EPYC)."]}}